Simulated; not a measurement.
{"formula": "In2SbAs", "space_group": "R3m", "property": "Mössbauer parameters", "of": {"nucleus": "121Sb"}, "method": {"name": "r²SCAN+rVV10", "program": "dft", "known_error": "In our tests its isomer shifts missed 16 measured ones by 0.5 mm/s on average, and its quadrupole couplings missed 83 measured ones of various elements, three of them Sb's, by 10% in the median."}, "notes": ["The parameters are for atoms at rest. Velocities are for the γ ray of 37.13 keV. The coupling is eQVzz, for the ground level's tabulated quadrupole moment Q of −543 mb (Stone, IAEA, INDC(NDS)-0833, 2021).", "The isomer shift is against InSb, from the density at the nucleus by a straight line that is fitted to the measured shifts of 16 sites. In our tests that line put InSb itself at +0.47 mm/s, and not at zero. How well it ranks similar crystals hasn't been tested.", "Spin–orbit coupling is left out, which can move the gradients at and beside In and Sb. In our tests it moved some heavy elements' by next to nothing, and Bi's in Bi₂Se₃ by over half."], "caution": "The crystal's structure or ground state is in some doubt; see the notes after the results.", "structure": {"cell": {"a": 4.457, "c": 21.871}, "sites": [["In", "3a", 0, 0, 0], ["In", "3a", 0, 0, 0.4904], ["Sb", "3a", 0, 0, 0.6194], ["As", "3a", 0, 0, 0.1205]], "relaxed_in": "r²SCAN+rVV10", "starting_structure": "a calculated one from the Materials Project"}, "values": {"sites": {"Sb": {"isomer_shift_mm_per_s": 0.63, "quadrupole_coupling_mm_per_s": -2.13, "Vzz_1e21_V_per_m2": 4.85, "asymmetry": 0, "Vzz_axis": "along c (towards a neighbouring In)"}}}, "ground_state": {"method": "r²SCAN+rVV10", "program": "dft", "energy_above_hull_meV_per_atom": 27, "magnetic_order": "none"}, "notes_on_the_results": {"notes": ["By Löwdin's projections, Sb's valence shell holds 1.45 s and 3.55 p electrons, of which the p orbital along the axis of Vzz holds 1.17 electrons, and the two across it 1.19 each on average. These counts move charge from anions to cations, so they compare only between sites with like neighbours, and to about 0.03 electron. In our tests an imbalance of under 0.2 electron followed the gradient poorly. In a few test crystals an s electron was worth about −19 mm/s of shift, and a p electron +1.", "The remaining notes are on the crystal's structure and ground state.", "Another structure of this formula, one from Alexandria in space group I-42d, lies 18 meV per atom below the crystal.", "The ground state's bands, in r²SCAN+rVV10, touch or overlap only slightly, and that functional can close a real gap."]}, "run_times": {"this_property": ["r²SCAN+rVV10 single point with electric field gradients, 2 runs (4 atoms): 10 s (2,916 k-points) and 17 s (8,788 k-points) on 16 vCPUs (AMD EPYC).", "r²SCAN+rVV10 single point (4 atoms, 1,728 k-points): 47 s on 4 vCPUs (Intel Xeon).", "Together these used 10 vCPU-minutes."]}}